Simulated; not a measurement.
{"material": "amorphous SiO₂/largely crystalline HfO₂ with an oxide layer of 75% B and 25% Ce", "family": "dipole layers between amorphous silica and largely crystalline hafnia", "design": {"dopant": "B", "codopant": "Ce", "share": 25}, "added_cations_1e14_per_cm2": {"B": 5.44, "Ce": 1.81}, "method": "Learned potentials made this structure. NEP89 quenched the two films, and PET-MAD relaxed them, and then, with every mass set to 25 u, melted the middle of the stack at 5000 K, held it at 3200 K for 4.5 ps, cooled it to 1400 K in 9 ps and then to 100 K, and relaxed it. r²SCAN at 500 eV (PAW, Γ point, dipole correction) then relaxed it for up to 12 steps, towards 0.12 eV/Å. Atoms tagged 0 stayed where the potentials put them, and those tagged 2 moved as one body. The undoped stacks' and crystalline oxides' values were calculated beforehand in the DFT code, with the same PAW files. A threshold shift is the vacuum step of a blank, which is the same stack with a layer of HfO₂, less this stack's.", "check_against_measurements": "This method missed its check: for six elements, differences between mean shifts were 0.32 V off, where 0.25 was allowed and predicting no change gives 0.44. That supports a large change's direction, and not its size. The other quantities are unchecked. No measured shift was compared for B. No measured shift was compared for Ce.", "limits": "There is no silicon channel, gate metal or fixed charge, and the layer was put at the interface by hand. The potentials have no explicit long-range electrostatics. PET-MAD's energies favour large dipoles more than r²SCAN's do, so it probably exaggerates differences between layers. The slab's free faces can set its gap. The melt's height is fixed by an assumed volume for each oxide, which the added thickness mostly repeats.", "note": "This is one small glass. Its step scatters from glass to glass by 0.6 to 1.2 V, depending on the layer, so only the mean of many is a prediction. A state's shares are as the DFT code divides it among the atoms, and another division would give other shares.", "zero_of_the_shifts": "The blank only adds HfO₂ to HfO₂, which should shift nothing, yet its vacuum step lies 0.26 ± 0.05 V from that of the stack with no layer, for an unknown cause. So the zero of these shifts is unsure by about that much, and those from the blank were mostly more negative than the measured ones.", "threshold_shift_of_all_cells_V": {"mean": -0.508, "standard_error": 0.073, "cells": 122, "mean_from_the_stack_with_no_layer": -0.241}, "r2SCAN": {"vacuum_step_hafnia_less_silica_eV": -1.291, "slab_gap_eV": 1.382, "highest_filled_state_shares": {"O": 0.95, "Si": 0.0, "Hf": 0.05, "B": 0.0, "Ce": 0.0}, "lowest_empty_state_shares": {"O": 0.03, "Si": 0.0, "Hf": 0.0, "B": 0.0, "Ce": 0.97}, "threshold_shift_V": -0.075, "largest_force_left_eV_per_angstrom": 0.17, "dopants": {"B": {"effective_coordination_number": 2.97, "oxygen_bond_angstrom": 1.37, "share_of_its_oxygens_on_Si": 0.11, "share_of_its_oxygens_on_Hf": 0.83}, "Ce": {"effective_coordination_number": 4.06, "oxygen_bond_angstrom": 2.175, "share_of_its_oxygens_on_Si": 0.56, "share_of_its_oxygens_on_Hf": 0.56}}, "Si_O_Si_bridges": 42, "oxygens_on_one_Si": 12, "O_O_bonds": 0}, "structure_from_the_learned_potentials": {"cell_angstrom": [10.5, 10.5, 29.0], "elements": "O O O O O Si Si O Si Si Si Si O O O O O O Si O O O Si O Si Si O Si Si O O O O O O Si O O O O Si O O O O Si Si Si O O O Si Si Si O O O O O O O Si O O O Si O O Si Si O O Hf O O O Hf Hf O O O O Hf O O Hf O O Hf O Hf O O O Hf O O O O O Hf Hf O O O O O O O Hf O O O O O O O Hf Hf Hf Hf O O O O O Hf O O Hf Hf O O Hf Hf O O Hf Hf O Hf Hf O O O O B B O O O O O O O B O B Ce O Ce B O O B", "tags": "000111011101001011000011101100111010001100010100101011000010011110001111122112112121112111222211122221122222211211121122211122222212112112111221111111111111111111111", "positions_angstrom": [[0.65, 7.372, 8.712], [7.923, 1.244, 8.94], [8.606, 9.774, 5.927], [10.178, 3.914, 12.439], [5.235, 8.49, 11.084], [8.161, 6.594, 10.002], [7.054, 9.508, 6.37], [7.091, 6.639, 11.218], [8.104, 2.829, 9.295], [5.987, 7.456, 12.083], [3.577, 5.791, 7.302], [4.024, 9.396, 11.697], [9.646, 9.429, 8.235], [1.666, 3.479, 5.375], [8.984, 7.953, 10.183], [0.365, 2.667, 7.473], [8.881, 0.817, 14.269], [2.577, 6.39, 11.315], [6.63, 6.561, 7.105], [2.725, 1.775, 6.997], [2.504, 6.864, 6.703], [7.392, 6.573, 8.55], [3.055, 3.789, 15.583], [3.115, 9.955, 10.504], [7.522, 1.607, 13.965], [6.426, 0.661, 8.678], [5.763, 0.58, 10.144], [5.684, 3.874, 11.216], [10.016, 9.482, 6.667], [9.395, 3.806, 5.603], [9.521, 2.944, 10.079], [6.774, 3.442, 10.041], [4.718, 0.118, 12.501], [0.58, 0.2, 6.484], [7.083, 1.38, 12.416], [1.262, 1.297, 7.487], [8.175, 3.65, 7.916], [7.003, 2.709, 5.676], [4.897, 2.535, 11.693], [4.354, 4.645, 10.624], [0.353, 3.848, 6.327], [1.536, 0.612, 8.915], [5.041, 6.431, 7.394], [1.58, 4.374, 15.446], [3.737, 4.37, 6.556], [3.266, 6.874, 12.717], [5.783, 1.675, 5.986], [3.136, 2.977, 5.991], [0.937, 8.43, 14.803], [4.432, 2.27, 5.258], [1.429, 1.169, 11.638], [7.929, 3.869, 6.329], [2.818, 5.148, 10.31], [1.634, 0.099, 10.441], [6.676, 9.743, 7.943], [6.801, 7.912, 6.2], [5.627, 1.62, 7.62], [6.175, 0.134, 5.544], [4.846, 6.472, 12.664], [0.434, 5.36, 6.943], [0.163, 8.031, 6.25], [10.262, 8.545, 9.432], [0.556, 9.387, 10.54], [6.636, 4.422, 12.402], [3.155, 8.504, 12.719], [0.928, 6.899, 7.156], [2.892, 5.455, 8.734], [7.207, 5.324, 6.218], [5.66, 1.132, 11.675], [10.277, 4.18, 10.823], [1.391, 4.281, 10.47], [2.232, 6.165, 17.69], [1.684, 9.944, 16.064], [1.475, 0.084, 21.729], [10.219, 8.189, 23.739], [10.258, 6.556, 16.744], [4.802, 5.744, 19.435], [3.222, 1.501, 22.212], [7.748, 3.112, 14.532], [6.622, 8.259, 13.335], [6.724, 0.131, 23.684], [3.442, 2.731, 14.416], [10.22, 6.749, 22.215], [3.124, 6.621, 20.196], [3.209, 2.716, 16.854], [8.472, 1.224, 19.209], [4.971, 7.864, 21.925], [10.171, 6.205, 20.002], [1.548, 5.505, 19.519], [3.34, 9.37, 19.598], [4.972, 9.337, 23.314], [8.483, 5.335, 21.729], [3.222, 0.131, 23.685], [8.468, 7.861, 21.927], [1.533, 10.168, 19.673], [1.003, 1.004, 14.916], [0.216, 8.892, 18.994], [6.718, 8.19, 23.742], [4.971, 2.615, 21.922], [6.723, 5.38, 23.684], [4.972, 4.086, 23.312], [2.315, 2.619, 18.612], [0.791, 3.786, 18.838], [10.224, 5.38, 23.689], [3.222, 5.382, 23.687], [3.222, 8.191, 23.74], [8.483, 0.084, 21.729], [1.474, 5.334, 21.73], [10.224, 0.129, 23.687], [7.799, 3.451, 16.838], [2.624, 8.102, 16.621], [8.472, 2.612, 21.927], [3.348, 4.204, 19.359], [5.842, 3.206, 16.238], [8.285, 5.571, 17.633], [1.471, 7.862, 21.928], [5.754, 4.743, 17.91], [1.436, 6.511, 15.59], [3.22, 6.752, 22.214], [6.719, 6.751, 22.215], [1.472, 9.336, 23.314], [2.633, 6.255, 14.013], [8.212, 3.356, 18.973], [10.096, 9.615, 16.814], [4.976, 0.088, 21.729], [10.224, 2.94, 23.736], [8.472, 9.335, 23.314], [6.72, 2.941, 23.738], [1.474, 2.612, 21.925], [1.474, 4.086, 23.314], [8.359, 10.046, 15.728], [3.224, 2.94, 23.738], [6.727, 6.259, 20.046], [8.424, 5.268, 19.612], [6.721, 1.502, 22.213], [10.331, 1.185, 20.024], [5.013, 0.747, 17.706], [8.475, 4.086, 23.314], [4.779, 0.218, 19.552], [6.648, 1.125, 20.053], [4.689, 1.327, 15.842], [10.223, 1.499, 22.212], [4.973, 5.337, 21.728], [3.206, 1.428, 20.05], [1.732, 0.623, 17.897], [7.3, 6.45, 14.713], [10.194, 7.953, 14.343], [6.994, 7.804, 14.605], [9.206, 4.573, 15.82], [4.185, 4.898, 16.04], [9.258, 5.43, 10.406], [4.403, 7.166, 18.055], [3.438, 10.455, 15.405], [8.335, 1.559, 17.139], [6.466, 0.843, 14.984], [5.218, 4.335, 16.746], [10.226, 6.603, 14.057], [9.763, 9.37, 18.14], [8.373, 5.071, 13.553], [9.125, 8.735, 14.393], [1.238, 2.276, 13.45], [9.3, 5.657, 16.692], [8.522, 9.8, 18.516], [6.956, 8.639, 15.68], [3.178, 7.214, 17.524]]}, "structure_after_r2SCAN": {"cell_angstrom": [10.5, 10.5, 29.0], "elements": "O O O O O Si Si O Si Si Si Si O O O O O O Si O O O Si O Si Si O Si Si O O O O O O Si O O O O Si O O O O Si Si Si O O O Si Si Si O O O O O O O Si O O O Si O O Si Si O O Hf O O O Hf Hf O O O O Hf O O Hf O O Hf O Hf O O O Hf O O O O O Hf Hf O O O O O O O Hf O O O O O O O Hf Hf Hf Hf O O O O O Hf O O Hf Hf O O Hf Hf O O Hf Hf O Hf Hf O O O O B B O O O O O O O B O B Ce O Ce B O O B", "tags": "000111011101001011000011101100111010001100010100101011000010011110001111122112112121112111222211122221122222211211121122211122222212112112111221111111111111111111111", "positions_angstrom": [[0.65, 7.372, 8.712], [7.923, 1.244, 8.94], [8.606, 9.774, 5.927], [10.067, 3.736, 12.408], [5.134, 8.357, 11.08], [8.132, 6.55, 10.01], [7.054, 9.508, 6.37], [7.053, 6.563, 11.218], [8.054, 2.819, 9.272], [5.895, 7.317, 12.065], [3.577, 5.791, 7.302], [3.944, 9.266, 11.734], [9.646, 9.429, 8.235], [1.666, 3.479, 5.375], [8.972, 7.895, 10.187], [0.365, 2.667, 7.473], [8.99, 0.755, 14.096], [2.498, 6.318, 11.242], [6.63, 6.561, 7.105], [2.725, 1.775, 6.997], [2.504, 6.864, 6.703], [7.392, 6.573, 8.55], [2.979, 3.142, 15.301], [3.044, 9.95, 10.605], [7.504, 1.346, 13.825], [6.426, 0.661, 8.678], [5.712, 0.436, 10.094], [5.553, 3.709, 11.134], [10.016, 9.482, 6.667], [9.395, 3.806, 5.603], [9.458, 2.889, 10.065], [6.674, 3.373, 9.963], [4.736, -0.057, 12.529], [0.58, 0.2, 6.484], [7.09, 1.17, 12.272], [1.262, 1.297, 7.487], [8.175, 3.65, 7.916], [7.003, 2.709, 5.676], [4.852, 2.343, 11.625], [4.209, 4.461, 10.606], [0.353, 3.848, 6.327], [1.536, 0.612, 8.915], [5.041, 6.431, 7.394], [1.518, 3.764, 15.01], [3.737, 4.37, 6.556], [3.186, 6.706, 12.66], [5.783, 1.675, 5.986], [3.136, 2.977, 5.991], [0.872, 7.944, 14.636], [4.432, 2.27, 5.258], [1.232, 1.147, 11.612], [7.929, 3.869, 6.329], [2.728, 5.06, 10.268], [1.568, 0.082, 10.439], [6.676, 9.743, 7.943], [6.801, 7.912, 6.2], [5.627, 1.62, 7.62], [6.175, 0.134, 5.544], [4.76, 6.306, 12.6], [0.434, 5.36, 6.943], [0.163, 8.031, 6.25], [10.231, 8.517, 9.424], [0.516, 9.357, 10.535], [6.477, 4.291, 12.314], [3.084, 8.337, 12.73], [0.928, 6.899, 7.156], [2.892, 5.455, 8.734], [7.207, 5.324, 6.218], [5.618, 0.951, 11.621], [10.219, 4.099, 10.814], [1.297, 4.226, 10.407], [2.0, 5.452, 17.482], [1.71, 9.335, 15.928], [1.326, -0.706, 21.548], [10.07, 7.399, 23.558], [10.067, 6.189, 16.516], [4.676, 5.028, 19.242], [3.073, 0.71, 22.031], [7.532, 2.845, 14.406], [6.492, 8.063, 13.371], [6.575, -0.66, 23.502], [3.517, 2.082, 14.217], [10.071, 5.959, 22.034], [2.981, 5.858, 20.0], [3.002, 2.07, 16.562], [8.348, 0.67, 19.007], [4.822, 7.073, 21.744], [10.074, 5.487, 19.828], [1.417, 4.737, 19.34], [3.224, 8.672, 19.349], [4.823, 8.546, 23.133], [8.334, 4.545, 21.548], [3.072, -0.659, 23.504], [8.319, 7.071, 21.746], [1.426, 9.457, 19.494], [1.032, 0.422, 14.826], [0.05, 8.277, 18.75], [6.569, 7.399, 23.561], [4.822, 1.825, 21.741], [6.574, 4.59, 23.503], [4.823, 3.296, 23.131], [2.287, 1.888, 18.376], [0.736, 3.018, 18.617], [10.075, 4.59, 23.508], [3.073, 4.591, 23.506], [3.073, 7.401, 23.558], [8.334, -0.707, 21.548], [1.325, 4.543, 21.549], [10.075, -0.661, 23.506], [7.645, 3.023, 16.678], [2.459, 7.407, 16.46], [8.323, 1.822, 21.746], [3.325, 3.473, 19.095], [5.697, 2.569, 16.084], [8.217, 5.044, 17.5], [1.322, 7.072, 21.747], [5.742, 4.182, 17.637], [1.246, 5.957, 15.364], [3.071, 5.961, 22.033], [6.57, 5.96, 22.034], [1.323, 8.546, 23.133], [2.541, 5.936, 13.87], [8.035, 2.783, 18.831], [10.086, 9.16, 16.586], [4.827, -0.702, 21.548], [10.075, 2.149, 23.555], [8.323, 8.545, 23.133], [6.571, 2.15, 23.557], [1.326, 1.822, 21.744], [1.325, 3.295, 23.133], [8.377, 9.753, 15.576], [3.075, 2.15, 23.558], [6.569, 5.598, 19.886], [8.277, 4.659, 19.461], [6.572, 0.712, 22.032], [10.165, 0.484, 19.842], [4.782, 0.234, 17.522], [8.326, 3.295, 23.132], [4.665, -0.463, 19.318], [6.528, 0.42, 19.848], [4.616, 0.741, 15.539], [10.074, 0.709, 22.031], [4.824, 4.546, 21.547], [3.062, 0.692, 19.88], [1.664, -0.063, 17.733], [7.155, 6.185, 14.66], [10.106, 7.642, 14.143], [6.88, 7.534, 14.602], [9.133, 4.135, 15.648], [4.04, 4.274, 15.861], [9.194, 5.361, 10.446], [4.209, 6.393, 17.842], [3.474, 9.749, 15.249], [8.283, 1.136, 16.922], [6.558, 0.403, 14.783], [5.094, 3.722, 16.536], [10.032, 6.288, 13.841], [9.677, 8.841, 17.868], [8.206, 4.843, 13.437], [9.14, 8.561, 14.133], [0.616, 1.828, 13.534], [9.186, 5.214, 16.528], [8.416, 9.311, 18.154], [7.008, 8.342, 15.689], [2.98, 6.469, 17.338]]}, "run_times": ["melt and quench of 2 cells with the learned potential PET-MAD, 64 runs (165 atoms): 2,127 to 4,550 s each on 4 vCPUs (AMD EPYC, Intel Xeon).", "r²SCAN relaxation, 126 runs (165 atoms): 375 to 9,217 s each on 16 vCPUs (AMD EPYC, Intel Xeon).", "HSE06 single point, 3 runs (165 atoms): 893 to 955 s each on 16 vCPUs (Intel Xeon).", "r²SCAN relaxation, with no result as it passed its time limit: 21,604 s on 16 vCPUs (Intel Xeon)."]}